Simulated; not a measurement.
{"formula": "Pb", "space_group": "Fm-3m", "property": "sound speeds, the Debye temperature, and rough estimates of the thermal conductivity", "method": {"name": "Christoffel's equation for sound, starting from the crystal as relaxed in revPBE+D3", "program": "dft", "run_in": "revPBE+D3", "by_quantity": ["Debye temperature, longitudinal speed of sound, transverse speed of sound: revPBE+D3, from the elastic constants"], "in_general": "The elastic constants, from strained cells in the ground state's own method, give the speeds and the Debye temperature. Cahill's model gives the conductivity of a glass, and Slack's formula a rough one for the crystal, with no scattering calculated and the anharmonicity guessed from Poisson's ratio. In our test on 51 measured crystals, with r²SCAN's elastic constants, Slack's was typically off by a factor of 2.6, either way. The ground state's own program gives the stresses. Our own scripts fit the elastic constants to them, and apply the published formulas."}, "values": {"longitudinal_sound_speed_of_a_polycrystal_in_km/s": 2.37, "shear_sound_speed_of_a_polycrystal_in_km/s": 1.1, "Debye_mean_of_the_sound_speeds_in_km/s": 1.22, "highest_sound_speed_in_any_direction_in_km/s": 2.56, "lowest_sound_speed_in_any_direction_in_km/s": 0.78, "acoustic_impedance_of_a_polycrystal_in_MRayl": 27.2, "Debye_temperature_from_the_elastic_constants_in_K": 117, "least_lattice_thermal_conductivity_at_300_K_by_Cahill's_model_in_W/(m_K)": 0.26, "lattice_thermal_conductivity_at_300_K_by_Slack's_formula_in_W/(m_K)": null}, "structure": {"cell": {"a": 4.937}, "sites": [["Pb", "4a", 0, 0, 0]], "relaxed_in": "revPBE+D3", "starting_structure": "a measured one from the Crystallography Open Database"}, "notes_on_the_results": {"notes": ["Sound, from the elastic constants by the DFT code's revPBE+D3: in a polycrystal 2.37 km/s lengthwise and 1.10 in shear, from a bulk modulus of 45.9 GPa, a shear modulus of 13.9 GPa and a density of 11.44 g/cm³. Its acoustic impedance is 27.2 MRayl.", "The three waves' speeds in km/s are 2.20, 1.38 and 1.38 along a. Over all directions they range from 0.78 to 2.56.", "Debye temperature: 117 K, from a mean speed of 1.22 km/s, which is over the single crystal's directions and weights the slowest waves most.", "Cahill's model gives 0.26 W/(m K) at 300 K for the conductivity that its lattice would have as a glass, which is roughly the least that it could have.", "In revPBE+D3 it is a metal, whose electrons carry and scatter heat, so Slack's estimate is left out."]}, "run_times": {"this_calculation": ["revPBE+D3 relaxation in a fixed cell for the elastic constants, 2 runs (1 atom, 23×23×23 k-mesh, 1 step): 12 to 13 s each on 4 vCPUs (Intel Xeon)."]}}